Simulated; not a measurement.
{"formula": "Sb2O3", "space_group": "Pccn", "property": "point defect", "of": {"defect": "O vacancy", "site": ["O", "4c", 0.25, 0.25, 0.5247]}, "method": {"name": "HSE06 supercell at one k-point, with the atoms held where r²SCAN left them after a search in PBEsol, and corrected for its size", "program": "VASP 6.6.1, with our DFT code for the band gap and the permittivities, and pydefect 0.10.1 for the correction", "known_error": "Seven anion vacancies' levels were 0.5 eV from measured ones on average."}, "notes": ["Charges from +2 to −2 were calculated, in a supercell of 80 atoms whose images lie 10.9 Å apart. There, at one mean-value k-point, away from Γ, VASP relaxed 14 defect structures with PBEsol, and then, with r²SCAN, the best at each charge that the defect held. A relaxation stops, often at its first step in the second functional, once it is predicted to gain under 4 meV more in the first or 8 meV in the second, and that gain is counted. One that runs out of steps may have up to 50 meV left. The size correction (after Kumagai and Oba) uses a static permittivity taken as 13 to over 200 by axis. In our DFT code's perturbation theory with r²SCAN a polar vibration is too near zero in frequency to fix the permittivity, and that vibration is taken as real and very soft. Of two sites it is on the one that is lowest at a charge of +2, by 0.03 eV in PBEsol. Its other charges were started only there, and on another site its levels may differ.", "The remaining notes are on the crystal's structure and ground state.", "The gap in r²SCAN is typically 20 to 30% too narrow, by our tests."], "caution": "Some of these results are doubtful; see the notes after them.", "structure": {"cell": {"a": 5.029, "b": 12.519, "c": 5.438}, "sites": [["Sb", "8e", 0.0465, 0.1274, 0.1786], ["O", "4c", 0.25, 0.25, 0.5247], ["O", "8e", 0.152, 0.0592, 0.8567]], "relaxed_in": "r²SCAN", "starting_structure": "a measured one from the Crystallography Open Database"}, "values": {"host_band_gap_eV": 3.19, "stable_charges": null, "transition_levels": [{"charges": "+2/0", "above_valence_band_eV": 2.08, "below_conduction_band_eV": 1.11}, {"charges": "0/-2", "above_valence_band_eV": null, "below_conduction_band_eV": null}]}, "ground_state": {"method": "r²SCAN", "program": "our DFT code", "energy_above_hull_meV_per_atom": 0, "magnetic_order": "none"}, "notes_on_the_results": {"notes": ["VASP then ran HSE06 on five of the defect's structures and on the perfect cell, with the atoms held. Those are the states that were stable in r²SCAN or might become so, and the hybrid hasn't tested any other charge. The valence-band top is the perfect cell's highest level, moved by r²SCAN's step from its k-point to the true top, and the gap of 3.2 eV is HSE06's by our DFT code. These values leave out spin–orbit coupling, which hardly changes the ground state's gap.", "The study in r²SCAN has these doubts. At a charge of −2, but for the move of the conduction-band bottom to HSE06's, electrons are bound hardly more deeply than in the perfect crystal, if at all, and may lie on the host. So that charge isn't counted. Whether a charge more negative than 0 is stable isn't known, since that turns on an energy that this method can't give. The hybrid ran only on its structures, so a level beside a charge of −2 isn't settled here either.", "As the Fermi level rises through the gap, the defect's charge seems to go from +2 to 0, then −2. (+2/0) lies 2.08 eV above the valence-band top and 1.11 eV below the conduction-band bottom. It takes more than one electron at once (negative U), and there the charge +1 lies 0.58 eV higher. (0/−2) isn't settled: at a charge of −1, its hole might trap itself in so polar a crystal, and no distortion that would trap it was calculated. Whatever that state's energy, the charges 0 and −2 cross 2.98 eV above the valence-band top and 0.22 eV below the conduction-band bottom. The charge of 0 may not be stable at all, since the state at a charge of −1 may lie lower.", "Counting from the valence-band top, the study from r²SCAN's energies, in the same gap, has (+2/0) at 2.04 eV; (0/−2) unsettled at 2.84 eV. Not all of that study's levels are settled.", "At a charge of +2, its 2 nearest Sb (at first 2.03 Å away) move about 0.45 Å outwards. At a charge of 0, its 2 nearest Sb (at first 2.03 Å away) move about 0.3 Å inwards. At a charge of −2, its 2 nearest Sb (at first 2.03 Å away) move about 0.4 Å inwards.", "HSE06 often makes so wide a gap too narrow, by a few tenths of an eV or, in the widest, by over 2 eV, so levels may lie further from one edge or both than is given, and one just inside the true gap may be missed.", "Another form of this crystal is 2 meV per atom lower, so this one may be unstable to a distortion that this supercell can't hold.", "The remaining notes are on the crystal's structure and ground state.", "The crystal's relaxation moved far from the starting structure."]}, "run_times": {"this_property": ["Our DFT code, r²SCAN single point, 2 runs (20 atoms): 8 s (36 k-points) and 15 s (120 k-points) on 4 vCPUs (AMD EPYC).", "Our DFT code, HSE06 single point (20 atoms, 36 k-points): 53 s on 16 vCPUs (AMD EPYC).", "Our DFT code, r²SCAN single point with band energies (20 atoms, 64 k-points, bands at 4 k-points): 12 s on 4 vCPUs (AMD EPYC).", "Our DFT code, r²SCAN DFPT Γ-point phonons, permittivity and Born charges with their ground state (20 atoms, 48 k-points, further k-points of its own for the field's response): 69 s on 16 vCPUs (AMD EPYC).", "Our DFT code, r²SCAN DFPT Γ-point phonons with their ground state (20 atoms, 160 k-points): 1.7 min on 16 vCPUs (AMD EPYC).", "pydefect, finite-size charge corrections, 24 runs: 3 to 7 s each on 4 vCPUs, summing to 1.7 min.", "Its runs, timed or not, include those on the perfect crystal, and the semilocal search for the defect's structures."]}}